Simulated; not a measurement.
{"film": "amorphous Ga–Zn oxide (Ga:Zn = 2:1)", "defect": "one added H", "method": "Plane-wave PAW DFT in VASP 6.6.1, with the potentials In_d, Ga_d_GW, Zn, O and H, at 450 eV, in a periodic amorphous cell of about 72 metal atoms, made self-consistent at the one k-point (¼, ¼, ¼). Each run begins with a rough one in PBEsol, which in a charged cell gives a BRMIX warning, as it starts from neutral atoms. Every run is a single point at a structure that r²SCAN relaxed in our DFT code, in a cell that a learned potential had quenched. A defect's structure is a minimum from a search about one site. It needn't be the lowest there, nor its charge the stable one. The cell has one defect for about 100 O, and a uniform background cancels any charge. Its O are matched to the perfect film's by the least movement, which also names any vacant site, and a distance from the defect is from the nearest of that site and its H. r²SCAN and LAK are meta-GGAs, and HSE06 is a screened hybrid. A shift is a core electron's binding energy, as XPS sees it, less its element's mean in the perfect cell. An initial-state shift has no hole, and is that of the depth of r²SCAN's 1s level, for the metals too. A shift with the hole comes from the cost in total energy of taking an electron from one atom's O 1s, In 3d, Ga 2p or Zn 2p shell and out of the cell, while the valence electrons relax, without spin, and the atoms and the other core electrons are held. That cost less the 1s level's depth is set against its mean over eight O, or two atoms of that metal, drawn at random from the perfect cell, and the difference is added to the initial-state shift. A defect's cell is aligned with the perfect one on the levels of the half of the atoms that lie furthest from the defect. The atoms described are any hydroxyl's O, the nearest metal to any H on metal and, where electrons are trapped, the nearby metal or pair of metals whose spheres gain most s electrons in r²SCAN. Beside an H, those must also match the metals that hold the electrons in our DFT code. If that leaves no O or no metal, the most changed one is added, which is that within 4 Å whose 1s level the defect moves most, up or down. In, Ga and Zn count as bonded to O within 2.65, 2.35 and 2.5 Å, and to H within 2.45, 2.2 and 2.25, and H to O within 1.3.", "film's_making": "The film is modelled by 8 cubic, periodic and stoichiometric cells of 168 atoms, with no surface and no hydrogen of their own. A learned potential cooled each from a melt, at 10 K/ps from 1,900 to 700 K, at no pressure. r²SCAN relaxed the cells to zero pressure, though a cube keeps a shear stress of about 1 GPa, and aged them: it put a vacancy (neutral, and +2) or a proton at each O, or a hydride beside each metal atom, relaxed, undid that and relaxed again, and kept any form that was over 0.04 eV lower with no O–O or metal–metal bond. A wider search can still find lower ones. A sputtered or ALD film isn't made so, and its structure may differ.", "known_errors": "An initial-state shift can have the wrong sign beside a defect: in our first 450 or so defects, r²SCAN's hole added 0.4 to 1.0 eV at a hydroxyl, and took 0.3 to 1.0 eV from a metal with trapped electrons, 0.2 ± 0.1 from a hydride's metal and 0.1 ± 0.2 from an O beside a vacancy. Beside a charged defect that was alone, with no free carriers, the shifts would be roughly 0.2 eV higher for each positive charge and lower for each negative one, which can be 100% of them, and that isn't added. The few drawn atoms leave the zero of the shifts with a hole unsure by about 0.04 eV, or 8% of a shift of 0.5 eV. In five defects' cells, a cutoff of 600 eV or four k-points moved r²SCAN's shifts by at most 0.01 eV, or 2% of their mean size. Between gases, such shifts were within about 5% of those of PySCF with all electrons, though each metal had only two or three gases. No larger cell was tried, and no second code has repeated a film.", "lab_check": "Against hydroxyls' measured O 1s shifts in eight crystalline hydroxides and oxyhydroxides, r²SCAN's were 14% (0.16 eV) off on average, mostly too small, which passes our bar of 25%. LAK's and HSE06's were 12% off. In amorphous InGaZnO₄, ZnGa₂O₄ and ZnAl₂O₄, seven separations of O 1s from a metal's line, less the same in that metal's own oxide, were 92% (0.23 eV) off in r²SCAN, which misses that bar, though the sources themselves scatter by 0.1 to 0.3 eV. The shifts of metal–metal bonds in GaSe and InSe had the right sign and were 33% too small, but are too few for a test. No shift at a vacancy or a hydride was checked.", "series": "XPS shifts: added H atoms in amorphous Ga–Zn oxide (Ga:Zn = 2:1)", "cell": {"name": "cell 1, site 101", "atoms_with_no_defect": "Ga48 Zn24 O96", "side_Å": 12.83, "film's_density_g/cm³": 5.08}, "charge": "+1", "hydrogen_is": "a hydroxyl", "atoms_within_4_Å_of_the_defect_or_described_below,_by_their_numbers_in_this_cell,_xyz_in_Å": "H 168: 0.00 0.00 0.00; O 119: 0.58 -0.35 -0.74; O 138: -0.90 0.40 1.25; Zn 67: -1.29 -1.48 1.23; Ga 24: 1.95 0.89 -0.98; Zn 48: -0.17 -1.20 -2.31; O 110: -2.16 1.26 -1.21; Zn 66: -2.01 1.88 0.63; O 85: 0.90 2.13 -1.93; O 82: 2.40 1.75 0.54; Ga 21: -0.83 1.72 -2.39; Ga 14: -0.27 0.86 2.93; O 101: 0.28 -2.61 1.64; Zn 59: 1.02 3.03 1.04; O 125: -0.76 3.37 0.53; O 155: -0.76 0.30 -3.52; O 77: -2.35 -2.84 0.34; O 142: 3.26 -0.14 -1.80; O 132: -1.73 -2.21 -2.46; O 113: 0.94 2.27 2.89; O 107: -1.76 -1.20 3.22; O 143: 0.91 -0.29 3.74; Ga 10: 1.06 -2.05 3.23; O 76: 1.28 -2.29 -2.99", "atoms": [{"line": "O 1s of atom 119", "is": "a hydroxyl's O", "neighbours_(and_how_many_O_each_metal_has)": "Ga at 1.86 Å (4 O), Zn at 1.93 Å (4 O); H at 1.001 Å", "from_the_defect_Å": 1.0, "in_the_perfect_film": "Ga at 1.81 Å (4 O), Zn at 1.91 Å (4 O), Zn at 1.94 Å (4 O)", "moved_from_there_Å": 0.28, "initial-state_shift_in_r²SCAN_eV": 0.44, "of_which_the_change_from_the_perfect_film_eV": 0.89, "shift_with_the_hole_eV": {"r²SCAN": 1.01, "LAK": 1.1, "HSE06": 1.03}}, {"line": "Zn 2p of atom 67", "is": "the most changed metal within 4 Å", "neighbours": "O at 1.93, 1.94, 1.98 and 2.06 Å; nearest metal Ga at 3.06 Å", "from_the_defect_Å": 2.32, "in_the_perfect_film": "O at 1.93, 1.94, 1.99 and 2.06 Å; nearest metal Zn at 3.12 Å", "moved_from_there_Å": 0.82, "initial-state_shift_in_r²SCAN_eV": 0.42, "of_which_the_change_from_the_perfect_film_eV": 0.65, "shift_with_the_hole_eV": {"r²SCAN": 0.32, "LAK": 0.3, "HSE06": 0.32}}], "other_atoms_within_4_Å": {"columns": "the atom (and its neighbours), its distance from the defect in Å, its initial-state shift in r²SCAN, and the change in that from the perfect film, in eV", "rows": ["O 138 (GaZn2) 1.59 0.08 0.59", "Ga 24 (4 O) 2.36 0.08 0.25", "Zn 48 (4 O) 2.60 -0.15 0.34", "O 110 (Ga2Zn) 2.78 0.46 0.15", "Zn 66 (4 O) 2.83 -0.10 0.30", "O 85 (Ga3) 3.01 0.39 0.08", "O 82 (GaZn2) 3.02 -0.09 0.09", "Ga 21 (4 O) 3.06 0.15 0.10", "Ga 14 (4 O) 3.06 -0.29 0.16", "O 101 (Ga2Zn) 3.10 0.07 0.07", "Zn 59 (4 O) 3.36 -0.22 0.07", "O 125 (GaZn2) 3.50 -0.77 0.05", "O 155 (Ga2Zn) 3.62 -0.01 0.09", "O 77 (Ga2Zn) 3.70 0.33 0.13", "O 142 (Ga2Zn2, was Ga2Zn) 3.72 0.61 0.19", "O 132 (GaZn2) 3.73 -0.56 0.18", "O 113 (Ga2Zn) 3.79 -0.20 0.29", "O 107 (Ga2Zn) 3.86 -0.12 0.42", "O 143 (Ga2Zn, was Ga3Zn) 3.86 -0.08 -0.09", "Ga 10 (4 O) 3.97 0.08 0.03", "O 76 (Ga2Zn) 3.98 0.09 0.08"]}, "initial-state_shifts_in_r²SCAN_of_the_cell's_95_O_other_than_a_hydroxyl's": {"mean_change_from_the_perfect_film_of_the_14_within_4_Å_eV": 0.17, "greatest_eV": {"here": 1.01, "at_the_same_sites_in_the_perfect_film": 0.99}, "number_over_+0.8_eV": {"here": 5, "at_the_same_sites_in_the_perfect_film": 5}}, "rough_addition_to_the_shifts_beside_the_defect_if_it_were_alone,_with_no_background_or_free_carriers,_as_a_point_charge_in_the_film's_calculated_static_permittivity_eV": 0.25, "mean_seconds_for_one_hole_on_16_vCPUs,_with_the_last_two_starting_from_r²SCAN's_orbitals": {"the start in PBEsol": 294, "r²SCAN": 312, "LAK": 378, "HSE06": 2980}, "run_times": ["r²SCAN ground state, with core levels and field gradients, in VASP, 2 runs (168 to 169 atoms): 530 to 550 s each on 16 vCPUs (AMD EPYC, Intel Xeon).", "single points with a core hole in r²SCAN, then LAK, then HSE06, in VASP, 2 runs (169 atoms): 3,665 to 4,267 s each on 16 vCPUs (AMD EPYC, Intel Xeon).", "LAK ground state, with core levels and field gradients, in VASP (169 atoms): 528 s on 16 vCPUs (Intel Xeon).", "HSE06 ground state, with core levels and field gradients, in VASP (169 atoms): 3,292 s on 16 vCPUs (AMD EPYC)."]}